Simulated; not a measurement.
{"formula": "SrWN3", "space_group": "C2/m", "property": "relaxed structure and formation energy", "method": {"name": "r²SCAN", "program": "our DFT code", "known_error": "On compounds other than oxides and halides in our tests, it missed measured formation enthalpies by 0.06 eV per atom and volumes by 1.6% on average. Its competing phases and elements may have used any of our builds. Put on one zero, their energies agreed within 0.13 meV per atom in nine of ten, but about one magnetic run in fifty ended in another state."}, "notes": ["A learned potential took the relaxation's first steps, and DFT finished it. No distortion of lower symmetry was looked for, except any that an order of spins or orbitals brings, so the crystal may be unstable against one.", "The values with spin–orbit coupling rest on a further run, with no atom moved. All the others leave it out. In our tests on six compounds, our DFT code and VASP differed by 0.01 eV per atom on average in the coupling's effect on the formation energy.", "The hull is built from a list of measured and predicted phases of these elements, in the same method. Most of those were relaxed by a learned potential and then loosely by DFT, which in a few left the potential's cell as it was.", "In our tests the cohesive energies of 22 transition metals missed by 0.4 eV per atom on average, and a compound carries its elements' errors in proportion.", "A label such as N1 counts that element's sites, in the structure's order.", "The formation energy is relative to fcc Sr (ferromagnetic in r²SCAN, unlike the real metal; the moments lower that metal by about 8 meV per Sr atom), bcc W and N₂ molecules.", "The gap in r²SCAN is typically 20 to 30% too narrow, by our tests."], "values": {"formation_energy_eV_per_atom": -0.804, "energy_above_hull_meV_per_atom": 71, "cohesive_energy_eV_per_atom": 5.63, "band_gap_eV": 1.57, "gap_is_direct": false, "least_direct_gap_eV": 1.67, "density_g_per_cm3": 6.86, "volume_Å3_per_atom": 15.18, "magnetic_order": "none", "formation_energy_with_spin_orbit_eV_per_atom": -0.793, "band_gap_with_spin_orbit_eV": 1.57, "least_direct_gap_with_spin_orbit_eV": 1.67, "dimensions_of_bonding": 3, "is_polar": false, "nearest_neighbours_Å": {"N–N": 1.41, "W–N": 1.77, "Sr–N": 2.59}, "neighbours": {"Sr": "6 N at 2.59 to 2.74 Å [distorted SrN₆ trigonal prism; 2 more N at 3.53 Å]", "W": "5 N at 1.77 to 2.08 Å and 2 W at 3.24 Å [WN₅ square pyramid; 1 more N at 2.69 Å]", "N1": "3 W (2 at 2.03 and 1 at 2.08 Å) and 1 Sr at 2.69 Å", "N2": "1 W at 1.77 Å and 3 Sr (2 at 2.59 and 1 at 2.74 Å)", "N3": "1 N at 1.41 Å, 1 W at 1.94 Å (N–N–W 106°) and 2 Sr at 2.64 Å"}, "shortest_distances_of_other_pairs_Å": {"Sr–W": 3.42, "Sr–Sr": 3.81}, "lowest_mixture_of_other_formulas": [{"formula": "Sr3W2N6", "space_group": "I4/mmm", "share_of_atoms": 0.733, "formation_energy_eV_per_atom": -1.064, "structure_is_by_analogy": true}, {"formula": "W2N3", "space_group": "Cm", "share_of_atoms": 0.167, "formation_energy_eV_per_atom": -0.562, "structure_is_from": "the Materials Project"}, {"formula": "N2", "space_group": "Pa-3", "share_of_atoms": 0.1, "formation_energy_eV_per_atom": -0.016, "structure_is_from": "the Materials Project"}], "energy_above_that_mixture_meV_per_atom": 71}, "structure": {"cell": {"a": 12.266, "b": 3.813, "c": 6.681, "beta": 103.6}, "sites": [["Sr", "4i", 0.1171, 0, 0.3356], ["W", "4i", 0.348, 0, 0.1301], ["N", "4i", 0.1796, 0, 0.9758], ["N", "4i", 0.3458, 0, 0.3947], ["N", "4i", 0.5022, 0, 0.1067]], "relaxed_in": "r²SCAN", "before_relaxation": {"source": "a calculated one from the Alexandria database", "space_group": "C2/m", "cell": {"a": 12.535, "b": 3.83, "c": 6.713, "beta": 103.91}, "sites": [["Sr", "4i", 0.1178, 0, 0.3342], ["W", "4i", 0.3469, 0, 0.1316], ["N", "4i", 0.1807, 0, 0.9778], ["N", "4i", 0.3456, 0, 0.3986], ["N", "4i", 0.4988, 0, 0.1042]]}}, "notes_on_the_results": {"notes": ["Through its 6 N, Sr shares edges with 4 Sr and 1 W, and corners with 6 W. Through its 5 N, W shares edges with 1 Sr and 2 W, and corners with 6 Sr and 2 W (W–N–W 139°).", "Another structure of this formula, one from the Materials Project in space group P1, lies 20 meV per atom below the crystal. That structure has a formation energy of −0.824 eV per atom and 14.4 Å³ per atom, and is listed with 10 atoms in its primitive cell. On its own mesh of k-points, that structure's gap is 1.4 eV in r²SCAN.", "No moments survive from a start with parallel spins.", "The band gap is indirect, from the zone-boundary point k = (0.5, 0.5, −0.5) to the zone-boundary point k = (0.5, 0.5, 0). The least direct gap lies at the zone-boundary point k = (0.5, 0.5, 0). Here k is in the reciprocal axes of the conventional cell."]}, "run_times": {"relaxation_and_ground_state": ["The learned potential PET-MAD, first guess at the structure, which DFT may not use (10 atoms): 14 s on 4 vCPUs (AMD EPYC).", "Our DFT code, r²SCAN single point, 3 runs (10 atoms): from 6 s (36 k-points) to 15 s (240 k-points) on 4 vCPUs (AMD EPYC), summing to 31 s.", "Our DFT code, r²SCAN relaxation (10 atoms, 72 k-points, 9 steps): 18 s on 4 vCPUs (AMD EPYC).", "Our DFT code, r²SCAN single point with band energies, 3 runs (10 atoms, 72 k-points): from 9 s (bands at 30 k-points) to 19 s (bands at 131 k-points) on 4 vCPUs (AMD EPYC), summing to 38 s.", "Our DFT code, r²SCAN+SOC single point with band energies (10 atoms, 36 k-points, bands at 11 k-points): 5 s on 16 vCPUs (AMD EPYC).", "Together these used 8.1 vCPU-minutes."]}}